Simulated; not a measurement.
{"formula": "CaTa2O6", "space_group": "Pnma", "property": "formation and cohesive energy", "units": {"formation energy": "eV per atom", "cohesive energy": "eV per atom"}, "notes": ["The measured volume is a single paper's, mostly at room temperature, and other papers' can differ from it by 1 or 2%.", "These energies are for 0 K, without zero-point motion, and without spin–orbit coupling unless their method names it.", "The starting structure is a measured one from the Crystallography Open Database, with 36 atoms in the primitive cell.", "A method without structure_from relaxed the crystal itself. Its time sums all of its runs on this crystal, with any search of magnetic orders. A method with structure_from starts from that ground state, whose runs its time leaves out, and so does one with relaxed_again_from, which then relaxes the crystal by its own method. Runs on elements and free atoms, which many crystals share, are mostly left out too. Machines differ, so like runs' times can differ severalfold. K-points are counted before symmetry."], "calculated": {"the local density approximation": [{"method": "LDA", "program": "dft", "notes": ["Its PAW files were made for PBE, and in tests two programs' LDA formation energies typically differed by 0.01 eV per atom, and by 0.02 in oxides."], "values": {"formation energy": -3.364}, "volume_above_measured_percent": -3.9, "vCPU_hours": 0.34, "longest_run": "LDA single point (36 atoms, 45 k-points, spin-polarised): 56 s on 4 vCPUs (Intel Xeon)"}], "GGAs": [{"method": "BLYP", "program": "dft", "values": {"formation energy": -3.185}, "volume_above_measured_percent": 5.7, "vCPU_hours": 0.4, "longest_run": "BLYP single point with band energies (36 atoms, 24 k-points, bands at 57 k-points): 36 s on 16 vCPUs (Intel Xeon)"}, {"method": "PBE", "program": "dft", "values": {"formation energy": -3.014}, "volume_above_measured_percent": 2.7, "vCPU_hours": 0.35, "longest_run": "PBE single point (36 atoms, 24 k-points, spin-polarised): 52 s on 4 vCPUs (Intel Xeon)"}, {"method": "PBEsol", "program": "dft", "values": {"formation energy": -3.084}, "volume_above_measured_percent": -0.9, "vCPU_hours": 0.36, "longest_run": "PBEsol single point with band energies (36 atoms, 24 k-points, bands at 57 k-points): 36 s on 16 vCPUs (Intel Xeon)"}, {"method": "revPBE", "program": "dft", "values": {"formation energy": -2.858}, "volume_above_measured_percent": 5.1, "vCPU_hours": 0.33, "longest_run": "revPBE relaxation (36 atoms, 24 k-points, 9 steps): 39 s on 16 vCPUs (Intel Xeon)"}, {"method": "RPBE", "program": "dft", "values": {"formation energy": -2.848}, "volume_above_measured_percent": 5.9, "vCPU_hours": 0.48, "longest_run": "RPBE relaxation (36 atoms, 24 k-points, 9 steps): 61 s on 16 vCPUs (Intel Xeon)"}], "GGAs with dispersion forces": [{"method": "PBE+D3", "program": "dft", "values": {"formation energy": -3.054}, "volume_above_measured_percent": 0.5, "vCPU_hours": 0.28, "longest_run": "PBE+D3 single point (36 atoms, 24 k-points, spin-polarised): 55 s on 4 vCPUs (Intel Xeon)"}, {"method": "revPBE+D3", "program": "dft", "values": {"formation energy": -2.949}, "volume_above_measured_percent": 0.6, "vCPU_hours": 0.37, "longest_run": "revPBE+D3 single point (36 atoms, 24 k-points, spin-polarised): 51 s on 4 vCPUs (Intel Xeon)"}], "meta-GGAs": [{"method": "r²SCAN", "program": "dft", "values": {"formation energy": -3.29, "cohesive energy": 7.18}, "volume_above_measured_percent": -0.1, "vCPU_hours": 0.52, "longest_run": "r²SCAN relaxation (36 atoms, 24 k-points, 5 steps): 1.9 min on 4 vCPUs (Intel Xeon Platinum 8488C)"}, {"method": "r²SCAN+D3", "program": "dft", "values": {"formation energy": -3.313}, "volume_above_measured_percent": -1.0, "vCPU_hours": 0.47, "longest_run": "r²SCAN+D3 single point (36 atoms, 24 k-points, spin-polarised): 48 s on 4 vCPUs (AMD EPYC)"}, {"method": "r²SCAN+D4", "program": "dft", "values": {"formation energy": -3.329}, "volume_above_measured_percent": -0.7, "vCPU_hours": 0.54, "longest_run": "r²SCAN+D4 single point (36 atoms, 24 k-points, spin-polarised): 49 s on 4 vCPUs (AMD EPYC)"}, {"method": "r²SCAN+rVV10", "program": "dft", "values": {"formation energy": -3.335, "cohesive energy": 7.33}, "volume_above_measured_percent": -1.1, "vCPU_hours": 0.49, "longest_run": "r²SCAN+rVV10 relaxation (36 atoms, 24 k-points, 7 steps): 82 s on 4 vCPUs (AMD EPYC 9R05)"}, {"method": "r²SCAN+rVV10, corrected for spin–orbit coupling", "program": "dft", "structure_from": "r²SCAN+rVV10", "spin_orbit_shift_from": {"formation energy": "r²SCAN+rVV10+SOC"}, "values": {"formation energy": -3.332}, "vCPU_hours": 0.55, "longest_run": "r²SCAN+rVV10+SOC single point with band energies (36 atoms, 18 k-points, bands at 14 k-points): 2.1 min on 16 vCPUs (AMD EPYC)"}, {"method": "r²SCAN, corrected for spin–orbit coupling", "program": "dft", "structure_from": "r²SCAN", "spin_orbit_shift_from": {"formation energy": "r²SCAN+SOC"}, "values": {"formation energy": -3.287}, "vCPU_hours": 0.57, "longest_run": "r²SCAN+SOC single point with band energies (36 atoms, 18 k-points, bands at 14 k-points): 2.1 min on 16 vCPUs (AMD EPYC)"}], "hybrid functionals": [{"method": "B3LYP", "program": "dft", "values": {"formation energy": -3.322}, "volume_above_measured_percent": 2.9, "vCPU_hours": 3.8, "longest_run": "B3LYP relaxation (36 atoms, 8 k-points, 8 steps): 7.2 min on 16 vCPUs (Intel Xeon)"}, {"method": "HSE06", "program": "dft", "values": {"formation energy": -3.121}, "volume_above_measured_percent": 0.3, "vCPU_hours": 2.6, "longest_run": "HSE06 relaxation (36 atoms, 8 k-points, 6 steps): 3.8 min on 16 vCPUs (AMD EPYC)"}, {"method": "HSE06+D3", "program": "dft", "values": {"formation energy": -3.129}, "volume_above_measured_percent": -2.3, "vCPU_hours": 3.4, "longest_run": "HSE06+D3 relaxation (36 atoms, 8 k-points, 8 steps): 7.2 min on 16 vCPUs (Intel Xeon)"}, {"method": "HSEsol", "program": "dft", "values": {"formation energy": -3.194}, "volume_above_measured_percent": -2.1, "vCPU_hours": 3.3, "longest_run": "HSEsol relaxation (36 atoms, 8 k-points, 9 steps): 7.7 min on 16 vCPUs (Intel Xeon)"}, {"method": "PBE0", "program": "dft", "values": {"formation energy": -3.142}, "volume_above_measured_percent": 0.3, "vCPU_hours": 2.2, "longest_run": "PBE0 relaxation (36 atoms, 8 k-points, 6 steps): 4.0 min on 16 vCPUs (AMD EPYC)"}, {"method": "r²SCAN0", "program": "dft", "values": {"formation energy": -3.326}, "volume_above_measured_percent": -1.3, "vCPU_hours": 3.1, "longest_run": "r²SCAN0 relaxation (36 atoms, 8 k-points, 8 steps): 7.7 min on 16 vCPUs (Intel Xeon)"}, {"method": "r²SCANh", "program": "dft", "values": {"formation energy": -3.304}, "volume_above_measured_percent": -0.6, "vCPU_hours": 1.7, "longest_run": "r²SCANh single point with band energies (36 atoms, 18 k-points, bands at 1 k-point): 2.6 min on 16 vCPUs (Intel Xeon)"}, {"method": "HSE06, corrected for spin–orbit coupling", "program": "dft", "structure_from": "HSE06", "spin_orbit_shift_from": {"formation energy": "r²SCAN+SOC"}, "values": {"formation energy": -3.118}, "vCPU_hours": 7.7, "longest_run": "HSE06+SOC single point with band energies (36 atoms, 12 k-points, bands at 1 k-point): 54 min on 8 vCPUs (Intel Xeon)"}]}}